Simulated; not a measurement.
{"formula": "Ti4PtIn", "space_group": "C2/m", "property": "plasma frequency and Fermi velocity", "method": {"name": "r²SCAN", "program": "The DFT code and BoltzTraP2 26.3.1", "known_error": "In our tests on 28 metals, its plasma frequencies missed the measured ones by 13% in the median and were mostly too high, most of all in the magnets Fe and FeSn, at 1.7 and 2.6 times the measured."}, "notes": ["BoltzTraP2 interpolated the bands from 573 irreducible k-points. The sums over the Fermi surface are at 300 K, without spin–orbit coupling. The plasma frequency is Drude's, unscreened. All electrons are taken to have one mean free path λ, which isn't calculated. Correlations that make electrons heavier are left out."], "structure": {"cell": {"a": 10.312, "b": 3.248, "c": 6.431, "beta": 107.89}, "sites": [["Ti", "4i", 0.3289, 0, 0.6781], ["Ti", "4i", 0.336, 0, 0.152], ["Pt", "2a", 0, 0, 0], ["In", "2c", 0, 0, 0.5]], "relaxed_in": "r²SCAN", "starting_structure": "a calculated one from the Alexandria database"}, "values": {"plasma_frequency_eV": 3.53, "rms_fermi_velocity_1e5_m_per_s": 3.53, "resistivity_times_mean_free_path_1e-16_ohm_m2": 14.8, "lowest_plasma_frequency_eV": 2.33, "highest_plasma_frequency_eV": 4.73, "resistivity_times_mean_free_path_along_best_axis_1e-16_ohm_m2": 8.62, "resistivity_times_mean_free_path_along_worst_axis_1e-16_ohm_m2": 32.2}, "ground_state": {"method": "r²SCAN", "program": "dft", "energy_above_hull_meV_per_atom": 102, "magnetic_order": "none"}, "notes_on_the_results": {"notes": ["The plasma frequency is 4.73 eV along b, 3.10 normal to the ab plane and 2.33 along a, with a root mean square of 3.53. On their own k-mesh, these sums have 0.66 states per eV and atom at the Fermi level.", "The resistivity times λ is 8.62 × 10⁻¹⁶ Ω m² along b, 17.8 at 3° from the normal to the ab plane and 32.2 at 3° from a, with a harmonic mean of 14.8."]}, "run_times": {"this_property": ["r²SCAN single point with band energies, 3 runs (6 atoms, 480 k-points): from 10 s (bands at 218 k-points) to 16 s (bands at 320 k-points) on 16 vCPUs (Intel Xeon), summing to 42 s.", "BoltzTraP2, band interpolation and Boltzmann transport, 2 runs (6 atoms, 6 bands): 4 s (218 irreducible k-points) and 5 s (573 irreducible k-points) on 4 vCPUs (AMD EPYC).", "Together these used 12 vCPU-minutes."]}}